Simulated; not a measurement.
{"film": "amorphous In–Ga–Zn oxide (In:Ga:Zn = 2:1:3)", "defect": "one added H", "method": "Plane-wave PAW DFT in VASP 6.6.1, with the potentials In_d, Ga_d_GW, Zn, O and H, at 450 eV, in a periodic amorphous cell of about 72 metal atoms, made self-consistent at the one k-point (¼, ¼, ¼). Each run begins with a rough one in PBEsol, which in a charged cell gives a BRMIX warning, as it starts from neutral atoms. Every run is a single point at a structure that r²SCAN relaxed in our DFT code, in a cell that a learned potential had quenched. A defect's structure is a minimum from a search about one site. It needn't be the lowest there, nor its charge the stable one. The cell has one defect for about 100 O, and a uniform background cancels any charge. Its O are matched to the perfect film's by the least movement, which also names any vacant site, and a distance from the defect is from the nearest of that site and its H. The O K edge is the absorption of X-rays by one O's 1s electron, in the dipole approximation, as the mean of three polarisations. The cell is made self-consistent, without spin, with a whole 1s electron or half of one taken from that O and from the cell, in the meta-GGA r²SCAN or LAK. With that density held, the empty levels are found at four special k-points. A line's energy is its level, plus the cost in total energy of the whole hole in the same functional, plus one constant for each method, which puts crystalline ZnO's highest peak at 537.6 eV, the median of seven published spectra, which span 1.1 eV. Lines are Gaussians, 1 eV wide at half height, and there are no vibrations or excitations of a second electron. Everything is for 528 to 548 eV. The edge is where the cross-section first reaches 0.25 Mb, the mean energy is weighted by it, and a peak is a maximum that stands out by 3% of the highest. An initial-state shift is the depth of r²SCAN's 1s level with no hole, less the mean in the perfect cell. For that, the levels of the half of the atoms that lie furthest from the defect are aligned with the perfect cell's. The O is the hydroxyl's, or at a vacancy the one within 4 Å whose level the vacancy changes most, up or down. It's compared with the O at the same site of the perfect film. A film's spectrum would be the mean over all its O. The initial-state shifts aren't corrected for the charged defect's periodic images or background. In, Ga and Zn count as bonded to O within 2.65, 2.35 and 2.5 Å, and to H within 2.45, 2.2 and 2.25, and H to O within 1.3.", "film's_making": "The film is modelled by 7 cubic, periodic and stoichiometric cells of 162 atoms, with no surface and no hydrogen of their own. A learned potential cooled each from a melt, at 10 K/ps from 1,900 to 700 K, at no pressure. 3 more of this film's cells were dropped for beginning to crystallise. r²SCAN relaxed the cells to zero pressure, though a cube keeps a shear stress of about 1 GPa, and aged them: it put a vacancy (neutral, and +2) or a proton at each O, or a hydride beside each metal atom, relaxed, undid that and relaxed again, and kept any form that was over 0.04 eV lower with no O–O or metal–metal bond. A wider search can still find lower ones. A sputtered or ALD film isn't made so, and its structure may differ.", "known_errors": "At three sites in r²SCAN with a whole hole, a 3×3×3 mesh in place of the four k-points changed the cross-section by 1% on average, and moved the edge and peaks by at most 0.1 eV, though a faint peak can come or go. No larger cell was tried, and no second code has repeated a spectrum.", "lab_check": "Six measured peaks of crystalline β-Ga₂O₃, In₂O₃ and Mg(OH)₂ were compared with our nearest ones. On the scale that we had fixed beforehand, from the highest peaks of ZnO and MgO, r²SCAN's with a whole hole were 1.0 eV off on average, or 30% of the peaks' spacing, which misses our bar of 15%. That matched different peaks of MgO, so after seeing the spectra we set the scale here on ZnO alone. On it the miss is 0.5 eV (15%) with a whole hole in either functional, which is no fresh test. Half a hole does as well on the oxides, but gives no separate first peak in the hydroxide. The heights weren't checked, and we found no measured spectrum of a film like these or of a defect.", "series": "O K edges: added H atoms in amorphous In–Ga–Zn oxide (In:Ga:Zn = 2:1:3)", "cell": {"name": "cell 4, site 109", "atoms_with_no_defect": "In24 Ga12 Zn36 O90", "side_Å": 12.63, "film's_density_g/cm³": 6.06}, "charge": "+1", "hydrogen_is": "a hydroxyl", "atoms_within_4_Å_of_the_defect_or_described_below,_by_their_numbers_in_this_cell,_xyz_in_Å": "H 162: 0.00 0.00 0.00; O 127: -0.57 -0.77 -0.20; O 82: 0.44 1.70 0.48; Zn 44: 0.56 -1.62 -1.65; Ga 30: -0.38 1.23 2.07; In 5: -2.34 0.42 -0.56; O 95: 1.69 0.22 -1.78; Zn 47: -1.62 -1.30 1.63; In 7: 2.46 1.05 0.07; O 152: 2.34 -1.27 0.57; O 109: 0.05 -0.53 2.68; O 98: -1.16 1.46 -2.08; O 151: -2.14 0.82 1.71; Ga 34: 0.33 0.86 -2.94; Zn 55: 2.00 -0.81 2.45; Zn 57: 1.78 -3.10 0.14; O 120: -0.01 -3.43 -1.09; O 113: -3.32 -1.38 0.32; O 111: -0.20 -0.87 -3.49; O 136: 2.75 1.04 2.24; O 108: -2.97 -0.66 -2.34; In 19: 0.30 3.90 0.21", "about_this_form": ["The film doesn't go back once this defect is undone, so its changes include a lasting rearrangement."], "O": "atom 127", "is": "a hydroxyl's O", "neighbours_(and_how_many_O_each_metal_has)": "Zn at 2.02 Å (5 O), In at 2.17 Å (6 O), Zn at 2.18 Å (5 O); H at 0.981 Å", "from_the_defect_Å": 0.98, "in_the_perfect_film": "Zn at 1.92 Å (4 O), Zn at 2.01 Å (5 O), In at 2.03 Å (6 O), In at 2.54 Å (5 O)", "moved_from_there_Å": 0.74, "initial-state_shift_in_r²SCAN_eV": 0.6, "of_which_the_change_from_the_perfect_film_eV": 0.94, "absorption_in_the_perfect_film": {"cross-section_in_Mb_at_every_0.5_eV_from_528_eV": {"r²SCAN, whole hole": "0.00 0.00 0.00 0.00 0.01 0.04 0.11 0.25 0.46 0.73 0.91 0.96 0.81 0.60 0.57 0.56 0.56 0.69 0.82 0.82 0.77 0.68 0.60 0.54 0.49 0.47 0.48 0.49 0.48 0.49 0.46 0.42 0.39 0.37 0.37 0.38 0.35 0.32 0.33 0.34 0.36", "r²SCAN, half a hole": "0.00 0.00 0.00 0.01 0.04 0.08 0.17 0.29 0.46 0.70 0.97 1.08 0.89 0.73 0.63 0.54 0.62 0.82 0.94 0.95 0.91 0.86 0.78 0.67 0.60 0.58 0.59 0.59 0.58 0.55 0.55 0.56 0.51 0.48 0.46 0.42 0.37 0.37 0.37 0.38 0.43", "LAK, whole hole": "0.00 0.00 0.00 0.00 0.02 0.05 0.13 0.26 0.48 0.75 0.90 0.92 0.76 0.57 0.56 0.55 0.56 0.69 0.80 0.79 0.73 0.64 0.56 0.51 0.46 0.45 0.46 0.47 0.47 0.48 0.45 0.41 0.38 0.36 0.37 0.37 0.35 0.32 0.33 0.34 0.36"}, "peaks_in_eV_(and_Mb)": {"r²SCAN, whole hole": "533.4 (0.96), 537.2 (0.83)", "r²SCAN, half a hole": "533.4 (1.09), 537.3 (0.96)", "LAK, whole hole": "533.3 (0.93), 537.1 (0.81), 542.5 (0.48)"}, "edge_eV": {"r²SCAN, whole hole": 531.51, "r²SCAN, half a hole": 531.37, "LAK, whole hole": 531.46}, "mean_energy_eV": {"r²SCAN, whole hole": 538.51, "r²SCAN, half a hole": 538.64, "LAK, whole hole": 538.48}}, "absorption_with_the_defect": {"cross-section_in_Mb_at_every_0.5_eV_from_528_eV": {"r²SCAN, whole hole": "0.00 0.00 0.00 0.00 0.00 0.00 0.00 0.00 0.01 0.04 0.10 0.21 0.35 0.50 0.70 0.86 0.88 1.00 1.26 1.40 1.37 1.14 1.03 1.08 1.00 0.81 0.61 0.49 0.45 0.45 0.47 0.48 0.43 0.39 0.39 0.38 0.35 0.32 0.32 0.34 0.35", "r²SCAN, half a hole": "0.00 0.00 0.00 0.00 0.00 0.00 0.00 0.01 0.03 0.08 0.13 0.21 0.30 0.43 0.58 0.65 0.61 0.64 0.79 1.13 1.30 1.16 1.14 1.31 1.45 1.40 1.09 0.80 0.67 0.64 0.65 0.63 0.59 0.56 0.53 0.48 0.43 0.40 0.40 0.44 0.43", "LAK, whole hole": "0.00 0.00 0.00 0.00 0.00 0.00 0.00 0.00 0.01 0.03 0.09 0.18 0.31 0.46 0.65 0.86 0.92 1.00 1.27 1.42 1.39 1.14 0.97 1.00 0.96 0.82 0.64 0.50 0.44 0.44 0.45 0.46 0.44 0.39 0.38 0.37 0.34 0.32 0.31 0.32 0.34"}, "peaks_in_eV_(and_Mb)": {"r²SCAN, whole hole": "537.7 (1.41), 539.5 (1.08)", "r²SCAN, half a hole": "537.9 (1.30), 540.1 (1.47)", "LAK, whole hole": "537.7 (1.43)"}, "edge_eV": {"r²SCAN, whole hole": 533.66, "r²SCAN, half a hole": 533.74, "LAK, whole hole": 533.78}, "mean_energy_eV": {"r²SCAN, whole hole": 539.49, "r²SCAN, half a hole": 540.19, "LAK, whole hole": 539.5}}, "change_from_the_perfect_film_eV": {"edge": {"r²SCAN, whole hole": 2.15, "r²SCAN, half a hole": 2.37, "LAK, whole hole": 2.32}, "mean energy": {"r²SCAN, whole hole": 0.98, "r²SCAN, half a hole": 1.55, "LAK, whole hole": 1.02}}, "run_times": ["r²SCAN ground state, with core levels and field gradients, in VASP, 2 runs (162 to 163 atoms): 672 to 860 s each on 16 vCPUs (AMD EPYC, Intel Xeon).", "r²SCAN single point with a core hole, and its absorption at that density, in VASP, 2 runs (162 to 163 atoms): 1,995 to 2,220 s each on 16 vCPUs (AMD EPYC, Intel Xeon).", "r²SCAN single point with half a core hole, and its absorption at that density, in VASP, 2 runs (162 to 163 atoms): 1,191 to 2,212 s each on 16 vCPUs (AMD EPYC).", "LAK single point with a core hole, and its absorption at that density, in VASP, 2 runs (162 to 163 atoms): 1,873 to 1,968 s each on 16 vCPUs (AMD EPYC, Intel Xeon).", "LAK ground state, with core levels and field gradients, in VASP, 2 runs (162 to 163 atoms): 457 to 918 s each on 16 vCPUs (AMD EPYC)."]}